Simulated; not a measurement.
{"formula": "LiCuIn2Te4", "space_group": "I-4", "property": "effective masses", "method": {"name": "r²SCAN+rVV10 without spin–orbit coupling or phonons, as the bare bands' conductivity masses, averaged over each edge's carriers at 300 K", "program": "The DFT code and BoltzTraP2 26.3.1", "known_error": "In our tests against HSE06 with spin–orbit coupling, r²SCAN's mean masses were 8% off for the electrons of 12 semiconductors and 13% off for the holes of nine, which were mostly too light."}, "notes": ["A carrier's mass is the harmonic mean over directions.", "The distance to the next band is the least at one k-point, among the states within 0.1 eV of the edge.", "Spin–orbit coupling on its heavy atoms can change the masses markedly.", "The remaining notes are on the crystal's structure and ground state.", "r²SCAN+rVV10 puts Cu's and Ag's filled d levels too high, so such a compound's gap is typically 0.6 to 1.1 eV too narrow, and can close.", "With spin–orbit coupling a gap in r²SCAN+rVV10 is usually too narrow, so it needn't be nearer the real one than the gap without."], "values": {"electron_mass_mₑ": 0.14, "electron_masses_by_direction_mₑ": {"in the ab plane": 0.13, "along c": 0.17}, "electron_density_of_states_mass_mₑ": 0.13, "effective_density_of_conduction_states_at_300_K_per_cm3": 1.2e+18, "conduction_bottom_at": "Γ", "distance_to_the_next_conduction_band_eV": 0.77, "hole_mass_mₑ": 0.64, "hole_masses_by_direction_mₑ": {"in the ab plane": 0.62, "along c": 0.7}, "hole_density_of_states_mass_mₑ": 1.9, "effective_density_of_valence_states_at_300_K_per_cm3": 6.7e+19, "valence_top_at": "Γ", "distance_to_the_next_valence_band_eV": 0.0}, "structure": {"cell": {"a": 6.281, "c": 12.6}, "sites": [["Li", "2a", 0, 0, 0], ["Cu", "2c", 0, 0.5, 0.25], ["In", "2b", 0, 0, 0.5], ["In", "2d", 0, 0.5, 0.75], ["Te", "8g", 0.2273, 0.2592, 0.129]], "relaxed_in": "r²SCAN+rVV10", "starting_structure": "a calculated one from the Materials Project"}, "ground_state": {"method": "r²SCAN+rVV10", "program": "dft", "energy_above_hull_meV_per_atom": 6, "magnetic_order": "none"}, "notes_on_the_results": {"notes": ["Three bands meet at the valence top, to within 5 meV."]}, "run_times": {"this_property": ["r²SCAN+rVV10 single point with band energies (8 atoms, 36 k-points, bands at 34 k-points): 30 s on 4 vCPUs (Intel Xeon).", "r²SCAN+rVV10 single point with band energies, 5 runs (8 atoms, 36 k-points): from 12 s (bands at 261 k-points) to 26 s (bands at 320 k-points) on 16 vCPUs, summing to 1.8 min.", "BoltzTraP2, band interpolation and Boltzmann transport (8 atoms, 4 bands, 720 irreducible k-points): 15 s on 4 vCPUs (Intel Xeon).", "Together these used 32 vCPU-minutes."]}}